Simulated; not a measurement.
{"formula": "KLuS2", "space_group": "R-3m", "property": "surface energy and band edges", "of": {"face": "(1 0 -1 4)", "termination": "S, with KLu at 0.20 Å beneath it as cut"}, "method": {"name": "r²SCAN on a slab, with HSE06 for the band edges that are marked so", "program": "dft", "known_error": "In our tests on ten faces, ionisation energies were on average 0.4 eV off in HSE06 and 0.8 in r²SCAN, and up to 1.1 and 1.7 too low (MgO), and seven faces' affinities 0.3 and 0.4 eV off on average, and up to 0.9 and 1.2; the surface energy is untested."}, "notes": ["The cut breaks 5.9 K–S (3.17 Å) and 5.9 Lu–S (2.71 Å) bonds per nm², for the two new faces together.", "The slab is bare and stoichiometric. A learned potential (PET-OMat) chose its cut and starting positions, from which r²SCAN relaxed it, with its middle held. A reconstruction may have been missed.", "The remaining notes are on the crystal's structure and ground state.", "The gap in r²SCAN is typically 20 to 30% too narrow, by our tests."], "structure": {"cell": {"a": 3.952, "c": 21.904}, "sites": [["K", "3a", 0, 0, 0], ["Lu", "3b", 0, 0, 0.5], ["S", "6c", 0, 0, 0.2331]], "relaxed_in": "r²SCAN", "starting_structure": "a measured one from the Crystallography Open Database", "slab": {"atoms": 28, "thickness_A": 20.3, "surface_cell": {"a": 3.95, "b": 8.61, "gamma": 90.0}}}, "values": {"surface_energy_J_per_m2": 0.45, "ionisation_energy_eV": 4.93, "electron_affinity_eV": 2.23, "ionisation_energy_hse06_eV": 5.29, "electron_affinity_hse06_eV": 1.98, "gap_at_face_eV": 2.7, "tensile_surface_stress_averaged_over_directions_N_per_m": 0.7, "outer_atoms_move_out_from_slab_middle_A": {"S": 0.01}}, "ground_state": {"method": "r²SCAN", "program": "dft", "energy_above_hull_meV_per_atom": 0, "magnetic_order": "none"}, "run_times": {"this_property": ["The learned potential PET-OMat, first guess at the structure, which DFT may not use (4 atoms): 8 s on 4 vCPUs (AMD EPYC).", "The learned potential PET-OMat, screening and relaxations of candidate slabs, 3 runs (at most 128 atoms): from 32 s (1 face) to 2.1 min (13 faces) on 16 vCPUs, summing to 3.2 min.", "r²SCAN relaxation in a fixed cell, 6 runs (cell with vacuum): from 7 s (16 atoms, 15 k-points, 5 steps) to 49 s (56 atoms, 9 k-points, 2 steps) on 16 vCPUs, summing to 2.2 min.", "r²SCAN single point, 8 runs: from 8 s (8 atoms, 72 k-points) to 32 s (24 atoms, 18 k-points, cell with vacuum) on 4 vCPUs, summing to 2.5 min.", "r²SCAN single point, 4 runs (cell with vacuum): from 9 s (40 atoms, 4 k-points) to 39 s (56 atoms, 9 k-points) on 16 vCPUs, summing to 85 s.", "r²SCAN single point with band energies, 3 runs (cell with vacuum): from 20 s (28 atoms, 18 k-points, bands at 26 k-points) to 84 s (56 atoms, 9 k-points, bands at 20 k-points) on 16 vCPUs, summing to 2.2 min.", "r²SCAN single point with band energies, 2 runs (4 atoms, bands at 1 k-point): 4 s (81 k-points) and 5 s (108 k-points) on 4 vCPUs.", "HSE06 single point with band energies (4 atoms, 108 k-points, bands at 2 k-points): 10 s on 16 vCPUs (Intel Xeon).", "HSE06 single point, 3 runs (cell with vacuum): from 19 s (16 atoms, 8 k-points) to 1.9 min (40 atoms, 4 k-points) on 16 vCPUs, summing to 2.6 min.", "Together these used 3.4 vCPU-hours.", "These runs were for 3 cuts of its faces together."]}}